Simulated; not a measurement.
{"formula": "C20H12Cl4N2O2", "space_group": "P-1", "property": "electric field gradients and quadrupole couplings", "method": {"name": "r²SCAN+rVV10", "program": "dft", "known_error": "In our tests on 74 crystals, 83 quadrupole couplings of various elements lay typically 10% from the measured ones, and within 25% four times in five, though small ones can be far off."}, "notes": ["The gradients are for atoms at rest. Vzz is the tensor's principal value of largest size. A coupling is the size of eQVzz/h, for the isotope's tabulated quadrupole moment Q (Stone, IAEA, INDC(NDS)-0833, 2021). A site's number counts its element's sites in the structure's order.", "Our tests had no ²H, and no ¹⁴N in a molecule. Where water or a CH₃, NH₃ or NH₄ group turns, a measured coupling is an average, and can be far smaller.", "The remaining notes are on the crystal's structure and ground state.", "In a crystal of molecules, the gap in r²SCAN+rVV10 was typically 35 to 45% narrower than by G₀W₀ in our tests."], "caution": "Some of these results are doubtful; see the notes after them.", "values": {"sites": {"C1": {"Vzz_1e21_V_per_m2": 2.42, "asymmetry": 0.18}, "C2": {"Vzz_1e21_V_per_m2": 2.64, "asymmetry": 0.32}, "C3": {"Vzz_1e21_V_per_m2": 2.89, "asymmetry": 0.89}, "C4": {"Vzz_1e21_V_per_m2": -1.52, "asymmetry": 0.33}, "C5": {"Vzz_1e21_V_per_m2": 3.03, "asymmetry": 0.73}, "C6": {"Vzz_1e21_V_per_m2": -2.63, "asymmetry": 0.14}, "C7": {"Vzz_1e21_V_per_m2": -3.74, "asymmetry": 0.07}, "C8": {"Vzz_1e21_V_per_m2": 3.03, "asymmetry": 0.13}, "C9": {"Vzz_1e21_V_per_m2": 3.06, "asymmetry": 0.1}, "C10": {"Vzz_1e21_V_per_m2": 3.11, "asymmetry": 0.07}, "H1": {"Vzz_1e21_V_per_m2": 2.86, "asymmetry": 0.08, "isotope": "2H", "quadrupole_coupling_size_MHz": 0.197, "highest_NQR_line_MHz": 0.152}, "H2": {"Vzz_1e21_V_per_m2": 2.8, "asymmetry": 0.07, "isotope": "2H", "quadrupole_coupling_size_MHz": 0.194, "highest_NQR_line_MHz": 0.149}, "H3": {"Vzz_1e21_V_per_m2": 2.94, "asymmetry": 0.05, "isotope": "2H", "quadrupole_coupling_size_MHz": 0.203, "highest_NQR_line_MHz": 0.155}, "H4": {"Vzz_1e21_V_per_m2": 2.87, "asymmetry": 0.06, "isotope": "2H", "quadrupole_coupling_size_MHz": 0.198, "highest_NQR_line_MHz": 0.152}, "H5": {"Vzz_1e21_V_per_m2": 3.19, "asymmetry": 0.11, "isotope": "2H", "quadrupole_coupling_size_MHz": 0.22, "highest_NQR_line_MHz": 0.172}, "H6": {"Vzz_1e21_V_per_m2": 2.83, "asymmetry": 0.06, "isotope": "2H", "quadrupole_coupling_size_MHz": 0.196, "highest_NQR_line_MHz": 0.149}, "O": {"Vzz_1e21_V_per_m2": 14.9, "asymmetry": 0.44, "isotope": "17O", "quadrupole_coupling_size_MHz": 9.23, "highest_NQR_line_MHz": 2.67}, "N": {"Vzz_1e21_V_per_m2": -6.96, "asymmetry": 0.27, "isotope": "14N", "quadrupole_coupling_size_MHz": 3.44, "highest_NQR_line_MHz": 2.81}, "Cl1": {"Vzz_1e21_V_per_m2": 36.8, "asymmetry": 0.14, "Vzz_axis": "towards a neighbouring C", "isotope": "35Cl", "quadrupole_coupling_size_MHz": 72.6, "highest_NQR_line_MHz": 36.4}, "Cl2": {"Vzz_1e21_V_per_m2": 36.4, "asymmetry": 0.08, "Vzz_axis": "towards a neighbouring C", "isotope": "35Cl", "quadrupole_coupling_size_MHz": 71.8, "highest_NQR_line_MHz": 36.0}}}, "structure": {"cell": {"a": 7.189, "b": 8.231, "c": 8.686, "alpha": 73.85, "beta": 67.6, "gamma": 79.12}, "sites": [["C", "2i", 0.0009, 0.0111, 0.2324], ["C", "2i", 0.0699, 0.3076, 0.1406], ["C", "2i", 0.0799, 0.6622, 0.7112], ["C", "2i", 0.1105, 0.143, 0.1122], ["C", "2i", 0.1481, 0.9556, 0.6199], ["C", "2i", 0.193, 0.7921, 0.587], ["C", "2i", 0.2655, 0.1092, 0.9617], ["C", "2i", 0.4015, 0.6289, 0.0851], ["C", "2i", 0.4237, 0.651, 0.9145], ["C", "2i", 0.4776, 0.4782, 0.1712], ["H", "2i", 0.0313, 0.8837, 0.2113], ["H", "2i", 0.1567, 0.4092, 0.0488], ["H", "2i", 0.3272, 0.7295, 0.1519], ["H", "2i", 0.3652, 0.7696, 0.8486], ["H", "2i", 0.411, 0.8474, 0.3671], ["H", "2i", 0.4599, 0.4632, 0.3041], ["O", "2i", 0.3319, 0.7531, 0.4469], ["N", "2i", 0.3909, 0.0814, 0.8383], ["Cl", "2i", 0.1326, 0.4618, 0.6712], ["Cl", "2i", 0.2794, 0.1186, 0.4682]], "relaxed_in": "r²SCAN+rVV10", "starting_structure": "a measured one from the Crystallography Open Database"}, "ground_state": {"method": "r²SCAN+rVV10", "program": "dft", "energy_above_hull_meV_per_atom": 329, "magnetic_order": "none"}, "notes_on_the_results": {"notes": ["By Löwdin's projections, Cl1's p orbital along the axis of Vzz holds 1.25 electrons, and the two across it 1.93 each on average; Cl2's p orbital along the axis of Vzz holds 1.25 electrons, and the two across it 1.93 each on average. These counts move charge from anions to cations, so they compare only between sites with like neighbours, and to about 0.03 electron. In our tests such counts followed large changes of a gradient, but not always those of about 10%.", "Where the asymmetry is near 1, Vzz's sign and axis say little.", "The remaining notes are on the crystal's structure and ground state.", "Its volume ends 6% smaller than in the measured structure from which it began. The calculation leaves out thermal and zero-point expansion."]}, "run_times": {"this_property": ["r²SCAN+rVV10 single point with electric field gradients (40 atoms, 96 k-points): 28 s on 16 vCPUs (Intel Xeon).", "r²SCAN+rVV10 single point (40 atoms, 96 k-points): 52 s on 16 vCPUs (Intel Xeon).", "Together these used 21 vCPU-minutes."]}}